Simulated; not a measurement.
{"formula": "Ag2BeGeS4", "space_group": "I-4", "property": "point defect", "of": {"defect": "Ag vacancy", "site": ["Ag", "2a", 0, 0, 0]}, "method": {"name": "r²SCAN supercell at one k-point, searched from several starting structures in PBEsol, corrected for its size, and set against HSE06's band edges", "program": "VASP 6.6.1, with our DFT code for the band edges and the permittivity, and pydefect 0.10.1 for the correction", "known_error": "This sort of defect wasn't checked systematically, but donors' levels deeper than 0.1 eV were 0.4 eV from measured ones on average, and anion vacancies' 0.6 eV; formation energies were 0.5 eV off for Schottky and Frenkel pairs, nearly all in halides, and a like calculation of neutral oxygen vacancies was 0.8 eV off."}, "notes": ["Charges from +1 to −1 were calculated, in a supercell of 48 atoms whose images lie 10.2 Å apart. There, at one mean-value k-point, away from Γ, VASP relaxed nine defect structures with PBEsol, and then, with r²SCAN, the best at each charge that the defect held. A relaxation stops, often at its first step in the second functional, once it is predicted to gain under 4 meV more in the first or 8 meV in the second, and that gain is counted. One that runs out of steps may have up to 50 meV left. The size correction (after Kumagai and Oba) uses a static permittivity of 8.9 to 9.1 by axis. Of two sites it is on the one that is lowest at a charge of −1, by 0.01 eV in PBEsol. Its other charges were started only there, and on another site its levels may differ.", "The remaining notes are on the crystal's structure and ground state.", "r²SCAN puts Cu's and Ag's filled d levels too high, so such a compound's gap is typically 0.6 to 1.1 eV too narrow, and can close."], "caution": "Some of these results are doubtful; see the notes after them.", "structure": {"cell": {"a": 5.67, "c": 9.837}, "sites": [["Ag", "2a", 0, 0, 0], ["Ag", "2c", 0, 0.5, 0.25], ["Be", "2b", 0, 0, 0.5], ["Ge", "2d", 0, 0.5, 0.75], ["S", "8g", 0.194, 0.2426, 0.6193]], "relaxed_in": "r²SCAN", "starting_structure": "a calculated one, made by putting other elements into a structure from the Materials Project or the Crystallography Open Database and relaxing it with the learned potential PET-OMat"}, "values": {"stable_charges": null, "transition_levels": null, "formation_energy_with_fermi_level_at_valence_band_top_eV": null, "formation_energy_with_fermi_level_in_mid_gap_eV": null}, "ground_state": {"method": "r²SCAN", "program": "our DFT code", "energy_above_hull_meV_per_atom": 0, "magnetic_order": "none"}, "notes_on_the_results": {"notes": ["The band edges are HSE06's, by our DFT code, 2.7 eV apart. Aligned by the mean electrostatic potential, HSE06's valence-band top lies 0.50 eV below r²SCAN's, and its conduction-band bottom 0.20 eV above r²SCAN's, whose gap is 1.96 eV with the supercell's settings. Unless it is said below, a deep level stays put while those edges move, so its depth changes by that edge's shift.", "The defect's levels aren't settled, since at a charge of 0 the whole cell rearranged. Started from the same rearrangement, the perfect supercell gains nothing that matters in PBEsol, so the rearrangement is the defect's own, and reaches too far for this cell.", "The study goes on without counting those runs of the defect, so none of the numbers below is settled. That leaves no calculated state at a charge of 0, though one there may be stable. It may lie far lower, so any formation energy below may be far too high, and any charge beyond those that were calculated is a guess. As the Fermi level rises through the gap, the defect's charge goes from 0 to −1. (0/−1) isn't settled: at a charge of 0, a state that holds its hole may be missing. It isn't known whether the defect can turn positive.", "At a charge of −1, its 4 nearest S (at first 2.55 Å away) move about 0.15 Å inwards.", "Formation energy, not settled: 0.04 eV with the Fermi level in mid-gap (1.23 eV or less at the valence-band top and −1.29 eV at the conduction-band bottom), under the conditions of growth that favour the defect most, with a chemical potential, counted from the element at 0 K, of −0.31 eV for Ag, in equilibrium with elemental S, solid BeS from the Materials Project and solid GeS₂ from the Materials Project. Under the conditions that favour it least, it costs 0.31 eV more. Where the energy is below zero, the defect would form until it had moved the Fermi level.", "At a charge of 0 and −1 at least one starting structure didn't settle, or rearranged the whole cell, and is left out.", "These further numbers aren't settled. A state at a charge of 0 isn't counted, since the whole cell rearranged. If it is counted, then by r²SCAN's own states, at +1, 0 and −1, (0/−1) lies 1.76 eV inside the valence band, and the uncounted state at a charge of 0 misses being stable by 1.76 eV."]}, "run_times": {"this_property": ["Our DFT code, r²SCAN single point (8 atoms, 4×4×4 k-mesh): 5 s on 4 vCPUs (AMD EPYC).", "Our DFT code, HSE06 single point with band energies (8 atoms, 4×4×4 k-mesh, bands at 2 k-points): 28 s on 16 vCPUs (AMD EPYC).", "Our DFT code, r²SCAN single point with band energies (8 atoms, 5×5×5 k-mesh, bands at 4 k-points): 7 s on 4 vCPUs (AMD EPYC).", "Our DFT code, r²SCAN DFPT Γ-point phonons, permittivity and Born charges with their ground state (8 atoms, 5×5×5 k-mesh, further k-points of its own for the field's response): 27 s on 16 vCPUs (AMD EPYC).", "pydefect, finite-size charge corrections, 9 runs: 2 to 3 s each on 4 vCPUs (AMD EPYC), summing to 20 s.", "Its runs, timed or not, include those on the perfect crystal, and any on an element, but not those behind its hull of competing phases."]}}